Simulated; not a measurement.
{"formula": "BaSrPdAl", "space_group": "R3m", "property": "optical response and colour of a metal", "method": {"name": "r²SCAN+rVV10", "program": "dft", "known_error": "In our tests on 21 metals, its reflectance near 633 nm missed the measured one by 4 percentage points in the median, but by 19 to 28 in copper, TiN and AuAl₂, and in an earlier test by 38 in VN."}, "notes": ["The spectrum is that of independent particles, without local fields or spin–orbit coupling. The free electrons' damping isn't calculated, but taken as 0.1 eV. The transitions between bands are smeared by 0.1 eV, and their lifetimes, which would smooth peaks and dips, are left out.", "A reflectance is a flat surface's at normal incidence, and the colour is that of its mirror reflection in daylight. They and ε are means over polarisations. The film is free-standing and has that mean ε, and the sunlight is AM1.5G. The sphere is far smaller than the wavelength, and a value for a range is a mean over photon energy.", "These are the figures of the magnetic order that is given, and can change much with that order. The plasma energy and colour can be far off if the moments are false. Local fields would change ε most for light polarised perpendicular to its layers.", "The lowest plasmon is taken as the first energy at which ε₁ rises through zero with an ε₂ under 2, or under 5 if that zero is sharp. The strongest peak of energy loss can lie far higher."], "caution": "The crystal's structure or ground state is in some doubt; see the notes after the results.", "values": {"unscreened_plasma_energy_of_free_electrons_eV": 3.04, "least_unscreened_plasma_energy_over_polarisations_eV": 2.11, "polarisation_of_plasmon_and_onset": "across c", "lowest_plasmon_eV": 5.64, "interband_onset_eV": null, "reflectance_percent": {"450 nm": 53, "550 nm": 60, "633 nm": 64, "650 nm": 64}, "permittivity_at_633_nm": {"ε1": -8.3, "ε2": 7.9}, "interband_ε2": {"0.5 eV": 70, "0.75 eV": 40, "1 eV": 29, "1.25 eV": 22, "1.5 eV": 15, "2 eV": 7.3, "3 eV": 3.2, "5 eV": 2.5}, "plasmonic_quality_−ε1/ε2_at_633_nm": 1.1, "colour_CIELAB": {"L*": 82, "a*": -1, "b*": 7, "C*": 7}, "sunlight_absorbed_by_an_opaque_piece_percent": 37, "daylight_through_a_10_nm_film_percent": 53, "width_of_hyperbolic_range_eV": 0.0, "absorption_of_a_small_sphere_in_water_um2_per_um3": {"400 to 700 nm": 50, "700 to 1350 nm": 7.3}, "mean_interband_ε2_from_800_to_2500_nm": 32}, "structure": {"cell": {"a": 4.41, "c": 25.624}, "sites": [["Ba", "3a", 0, 0, 0], ["Sr", "3a", 0, 0, 0.1744], ["Pd", "3a", 0, 0, 0.7581], ["Al", "3a", 0, 0, 0.4239]], "relaxed_in": "r²SCAN+rVV10", "starting_structure": "a calculated one from the Alexandria database"}, "ground_state": {"method": "r²SCAN+rVV10", "program": "dft", "energy_above_hull_meV_per_atom": 52, "magnetic_order": "ferromagnetic", "kind_of_order_is_decided_in_this_method": false}, "notes_on_the_results": {"notes": ["The free electrons' plasma energy is 3.04 eV (3.4 across c and 2.1 along c). The plasmon is given for light polarised across c, where the crystal conducts best. With the transitions between bands, the lowest plasmon lies at 5.64 eV, where that polarisation's ε₁ rises through zero and ε₂, with the free electrons' part, is 2.0. By axis, the lowest plasmons are: 5.64 eV across c and 7.65 eV (a zero at 0.23 eV is too damped) along c.", "Up to 8 eV, the mean ε₂ of the transitions between bands has local peaks of 4.4 at 3.6 eV and 2.6 at 6.0 eV. For light polarised across c, the ε₂ of the transitions between bands is already over 1 at 0.3 eV, the lowest energy that is looked at, so no onset is given. A clear window, in which it stays under 1 just above the plasmon, is looked for only where the plasmon lies under 5 eV.", "At 633 nm, by axis, ε is −11 + 8.3i across c and −2.4 + 6.9i along c. Depending on the polarisation, it reflects 73% across c and 45% along c, a contrast of 28 points.", "Between 0.5 and 5 eV, a small sphere of it in water absorbs with its most prominent peak at 2.85 eV, where its cross-section for each volume is 103 μm² per μm³ and ε is −3.2 + 2.2i for the polarisation that absorbs most. The sphere's plasmon needs ε₁ near −3.5 and a small ε₂.", "From 6.63 eV to 7.65 eV, ε₁ is negative for one polarisation and positive for another, and that is the widest of several such stretches. But to count as hyperbolic it has to be larger in size than ε₂ in both, and no such range is 0.05 eV wide. Within that stretch it comes nearest at 7.19 eV, where ε is 0.19 + 1.5i across c and −0.22 + 1.7i along c.", "The remaining notes are on the crystal's structure and ground state.", "The magnetic order is undecided, since no order with opposed spins was tried. DFT often gives a metal weak moments that the real one lacks, so this one's may not be real."]}, "run_times": {"this_property": ["r²SCAN+rVV10 single point with independent-particle optics (4 atoms, 1,728 k-points, 75 bands, k·p interpolation between the k-points, spin-polarised): 92 s on 16 vCPUs (AMD EPYC)."]}}